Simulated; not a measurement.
{"title": "A matched pair for the selective deposition of SiO₂: SiH₃(NiPr₂), with no inhibitor, on Mo(110) and on SiO₂", "precursor": "SiH₃(NiPr₂) [(diisopropylamino)silane]", "series": ["Selective deposition: SiH₃(NiPr₂) [(diisopropylamino)silane], with no inhibitor, on two surfaces. The first is each member in turn, and the second is amorphous SiO₂ with 4.1 OH per nm²", "Selective deposition: each precursor, with no inhibitor, on two surfaces. The first is bare Mo(110), and the second is amorphous SiO₂ with 4.1 OH per nm²"], "method": "Plane-wave PAW DFT, on periodic slabs. Learned potentials quenched any glass and proposed the poses and paths, and r²SCAN+rVV10 refined the lowest, so it gives the structures, bond lengths and charges. The other functionals' energies are single points on those structures, with hybrids only where the slab has a gap. A lower pose or path may exist, and only a few sorts of first reaction were searched.", "known_errors": "Such calculations failed our test of whether they predict a measured selectivity. A kinetic rule, which we fixed beforehand, turned their energies into a call of growth on one surface, on the other, or with no selectivity. It was right for 22 of 50 published cases (44%), where always saying “no selectivity” is right for 25. Of the 25 selective cases it got 6 and had 3 backwards, and it called 9 of the other 25 selective. Where all the functionals agreed it was right for 19 of 38. On 24 further cases it got 11, as does that same guess. This tests the slabs, the energies and that rule together, and says nothing of any one energy's accuracy. The simpler comparisons of rates that are given here weren't tested themselves, and neither they nor the methods' agreement should be read as a forecast of whether or where a film grows. Each surface is one small, ideal patch, which is taken to stay as it is. A rate is that of the most reactive site that was found, however scarce, so a face with few such sites can seem as reactive as one with many. Steps, grain boundaries, dirt, later reactions, the precursor's decomposition in the gas and the growth of nuclei are left out, so a ratio of first steps' rates isn't a film's selectivity. This method's transition states missed our check against measurements: r²SCAN+rVV10 put 18 of 19, mostly of small molecules on silicon and metals, lower against the gas than experiments do, and was off by 0.38 eV on average (76% of their mean size, or 3.7 decades in a rate at 250 °C), and rev-vdW-DF2 by 0.30 eV (59%). A second check judged r²SCAN+rVV10's mean errors by pass marks that we fixed beforehand. Its measurements are mostly of small molecules, and its desorptions mostly of weakly bound ones, near 200 K. The 55 free-energy barriers to desorption from metals were 22% off, mostly too high, which passes, but is no better than guessing one value for all (rev-vdW-DF2 was 30% off, mostly too low, and misses). Without Au and Ag r²SCAN+rVV10's error is 32%, which would miss. The 31 on bare oxides and graphite were 18% off, which passes (rev-vdW-DF2 was 29% off, and misses). The 20 prefactors of desorption were 1.5 decades off, mostly too high, which only just passes, but is no better than guessing one value for all. The 16 free-energy barriers to a first reaction on metals were 26% off, mostly too low, which misses (rev-vdW-DF2 was 26% off, mostly too low, and misses). The 14 free-energy barriers to a layer's decomposition on metals were 51% off, mostly too high, which misses, and is no better than guessing one value for all (rev-vdW-DF2 was 50% off, and misses). The worst was four times too high, in a perfect layer that left its fragments no free site, and 3 more layers gave no value. The 10 chances that a precursor reacts at a collision were 4.2 decades off, too high in 8, which misses, and is no better than guessing one value for all (rev-vdW-DF2 was 4.0 decades off, too high in 8, and misses). About half of those references are our estimates from the dose that saturates a face, whereas the calculation is for its best site. The 12 chances that H₂ or CH₄ reacts at a collision with a metal were 1.6 decades off, too high in 12, which passes (rev-vdW-DF2 was 1.0 decades off, too high in 10, and passes). The 43 full layers' densities were 27% off, which misses. On metals the outcome was right for 42 of 43 molecules that react on heating, and 18 of 27 that leave whole, which misses. Another 5 of its slowest cases hadn't ended. No rate was checked for a precursor of Mo, Ru or Hf, on a native oxide, or for any precursor on a layer. The SiO₂ slab isn't in its lowest form. The values here count from the slab as it was prepared, unless they say otherwise.", "definitions": "Energies are electronic ones, in eV, with no zero-point term. A binding energy, a top and a reaction energy count from the surface and the molecule apart, and are negative where they lie lower. A reaction's top is its highest saddle, or what stands in for one, and its products may lie higher still. Its barrier is that top above the whole molecule's bound state, as it's given. No barrier was searched between that state and the gas or a path's start, so the desorption barrier is taken as the binding's size. A reaction's values are those of the site where its path was followed, and its product may lie lower at another. A table of the fastest reaction's rates takes each method's own fastest at each temperature. A star marks what is bound to the surface, and ·H a molecule or ligand that has taken up a hydrogen.", "rates": {"about": "Rates are by transition-state theory, from each named method's energies on r²SCAN+rVV10's structures, with a value for each temperature. The spread is the range of the methods' logarithms. rev-vdW-DF2 and optB88-vdW are close kin, so their agreement shows little. Gases are ideal, with their translation, rigid rotation, symmetry number and spin. Calculated vibrations are r²SCAN+rVV10's harmonic ones, of the whole molecule and of the surface's light atoms that it engages. A small imaginary one counts as real, and any under 50 cm⁻¹ is raised to that. Estimated vibrations come from a rule of ours, which turns a gas's rigid motions into soft vibrations and is fitted to calculated ones, so their prefactors are only typical ones. On 919 calculated states, most of them outside that fit, it misses the free energy's thermal part by 12% on average (about 13-fold in a rate at 280 °C), and by far more with bulky ligands, so it's shifted to match a like calculated state where there is one. Every site is taken to cover 0.2 nm², to match the calculated one, to ignore its neighbours and to trap each molecule that strikes it while it's empty. Desorption follows from that by detailed balance. “At once” marks a constant over kT/h, about 10¹³ s⁻¹, where this theory fails and no spread is given. A reaction's rate is how fast an unreacted site is converted for good, if that were its only reaction. A product can fall back until its by-product leaves, or until a further step uses it up, which is assumed to take a second. Only the time that a site spends unreacted is counted, so a rate can exceed that step's. A reaction with no barrier, whose product lies below the bound molecule, is taken straight from the gas, with no wait as that molecule, so its rate is an upper limit. An H atom that splits off an arriving molecule on a metal is assumed not to return. The rate includes the wait for a molecule, so it can't exceed the collisions, and methods that all reach that limit may still differ on the barrier. Tunnelling, other conformers and a weakly bound molecule's free gliding are left out, so the spread isn't the whole error. These are single steps on an ideal face, and not rates of growth.", "celsius": [150, 250, 350], "pressures_Pa": {"precursor": 10}}, "surfaces": {"Mo(110)": {"is": "bare Mo(110)", "work_function_eV": {"r²SCAN+rVV10": 4.74}}, "SiO₂": {"is": "amorphous SiO₂ with 4.1 OH per nm²", "note": "This is one patch of 1.5 nm² of one glass, whose sites differ from each other and from other patches'. It has strained small rings, and hollows about 5 Å deep.", "its_form_here": "These are the values of another form of the surface, 0.02 eV below the prepared one in r²SCAN+rVV10, to which it relaxed once a molecule was taken off.", "slab's_band_edges_from_the_vacuum_eV": {"r²SCAN+rVV10": {"highest_filled": -7.93, "lowest_empty": -1.73}, "HSE06-D3(BJ)": {"highest_filled": -8.87, "lowest_empty": -1.54}}}}, "precursor_on_the_clean_surfaces": {"Mo(110)": {"cell": "1.12 nm², 64 atoms before the gas, 3×3 k-points and 510 eV", "whole_molecule": {"held_by": "3 bonds between its Si and the face's Mo and 3 bonds between its H and the face's Mo", "shortest_distances_Å": {"its Si to the face's Mo": 2.51, "its H to the face's Mo": 1.79}, "its_most_stretched_bond": "Si–H, by 17%", "bader_charge_of_the_bound_molecule_e": -0.64, "binding_energy_eV": {"r²SCAN+rVV10": -3.29, "rev-vdW-DF2": -2.91, "optB88-vdW": -2.79, "spread": "0.50 eV (15%)"}, "vibrations": "calculated", "desorption": {"log10_prefactor_per_second_at_250_C": 18.6, "log10_rate_constant_per_second": {"r²SCAN+rVV10": [-20.5, -13.0, -8.0], "rev-vdW-DF2": [-16.0, -9.4, -4.9], "optB88-vdW": [-14.5, -8.2, -3.9], "spread": [6.0, 4.8, 4.1]}}}, "fastest_reaction_by_r²SCAN+rVV10_at_250_C": {"equation": "SiH₃(NiPr₂) → SiH₂(NiPr₂)* + H*", "doubts": ["Some of these results are doubtful; see the notes after them."], "sort": "scission of its Si–H bond", "bader_charge_of_the_gas's_atoms_at_its_end_e": -0.91, "vibrations": "calculated", "notes_on_the_results": {"doubts": ["No barrier was found on the path to its product, so its rate is an upper limit."]}}, "log10_rate_of_the_fastest_reaction_per_site_per_second": {"r²SCAN+rVV10": [4.3, 4.3, 4.3], "rev-vdW-DF2": [4.3, 4.3, 4.3], "optB88-vdW": [4.3, 4.3, 4.3], "spread": [0.0, 0.0, 0.0]}, "other_reactions": [{"equation": "SiH₃(NiPr₂) → SiH₃* + NiPr₂*", "r²SCAN+rVV10": {"top_eV": -2.73}, "notes_on_the_results": {"doubts": ["At 250 °C its product mostly falls back."]}}, {"equation": "SiH₃(NiPr₂) → C₆H₁₆NSi* + H*, by C–H scission", "r²SCAN+rVV10": {"top_eV": -2.59}}]}, "SiO₂": {"cell": "1.45 nm², 101 atoms before the gas, 1×1 k-points and 540 eV", "whole_molecule": {"held_by": "1 hydrogen bond between its N and the face's H", "shortest_distances_Å": {"its N to the face's H": 1.6}, "bader_charge_of_the_bound_molecule_e": 0.12, "binding_energy_eV": {"r²SCAN+rVV10": -1.1, "rev-vdW-DF2": -1.06, "optB88-vdW": -1.37, "HSE06-D3(BJ)": -1.13, "ωB97M-V": -1.09, "spread": "0.31 eV (28%)"}, "vibrations": "calculated", "desorption": {"log10_prefactor_per_second_at_250_C": 19.4, "log10_rate_constant_per_second": {"r²SCAN+rVV10": [7.3, 9.7, 11.2], "rev-vdW-DF2": [7.8, 10.0, 11.5], "optB88-vdW": [4.0, 7.0, 9.0], "HSE06-D3(BJ)": [6.9, 9.3, 10.9], "ωB97M-V": [7.4, 9.7, 11.3], "spread": [3.8, 3.0, 2.5]}}}, "fastest_reaction_by_r²SCAN+rVV10_at_250_C": {"equation": "O–H* + SiH₃(NiPr₂) → O–SiH₃* + HNiPr₂", "sort": "exchange of its NiPr₂ with the face's O–H", "lengths_at_its_top_Å": {"O–H, parting": 2.19, "H–N, forming": 1.02, "Si–O, forming": 1.8}, "barrier_eV": {"r²SCAN+rVV10": 0.22, "rev-vdW-DF2": 0.26, "optB88-vdW": 0.29, "HSE06-D3(BJ)": 0.21, "ωB97M-V": 0.2, "spread": "0.09 eV (41%)"}, "top_eV": {"r²SCAN+rVV10": -0.88, "rev-vdW-DF2": -0.79, "optB88-vdW": -1.09, "HSE06-D3(BJ)": -0.92, "ωB97M-V": -0.89, "spread": "0.30 eV (34%)"}, "reaction_energy_with_the_by_product_in_the_gas_eV": {"r²SCAN+rVV10": -0.7, "rev-vdW-DF2": -0.66, "optB88-vdW": -0.7, "HSE06-D3(BJ)": -0.69, "ωB97M-V": -0.69, "spread": "0.04 eV (6%)"}, "desorption_barrier_of_the_by_product_eV": {"r²SCAN+rVV10": 0.43, "rev-vdW-DF2": 0.38, "optB88-vdW": 0.67, "HSE06-D3(BJ)": 0.51, "ωB97M-V": 0.5, "spread": "0.29 eV (67%)"}, "vibrations": "calculated", "log10_prefactor_per_second_at_250_C": 12.5}, "log10_rate_of_the_fastest_reaction_per_site_per_second": {"r²SCAN+rVV10": [4.3, 3.9, 3.0], "rev-vdW-DF2": [4.2, 3.3, 2.4], "optB88-vdW": [4.3, 4.3, 4.1], "HSE06-D3(BJ)": [4.3, 4.1, 3.4], "ωB97M-V": [4.3, 4.0, 3.1], "spread": [0.1, 1.0, 1.7]}, "other_reactions": [{"equation": "O–H* + SiH₃(NiPr₂) → O–SiH₂(NiPr₂)* + H₂", "r²SCAN+rVV10": {"top_eV": 0.51, "reaction_energy_with_the_by_product_in_the_gas_eV": -1.54, "the_same_with_the_product_settled_to_a_lower_form_which_the_rates_do_not_use_eV": -1.64}}]}}, "comparison": {"about": "These are calculated steps on ideal slabs, and no forecast of whether or where a film grows, even where the methods agree. A rule that we built on such steps called 22 of 50 published cases of selective deposition rightly (44%), where always saying “no selectivity” gets 25. What follows comes from the same states as the rates above. The precursor's uptake is how often an empty site gains it for at least a second. Where the bound molecule stays that long, every collision is assumed to count, less any that a calculated saddle before that state turns back. Otherwise it's the collisions times the chance of its likeliest reaction that leaves its central atom there. It has a range where a product can fall back or carry that atom off, or where the whole molecule, if it ignored its neighbours, would fill most sites but leaves within a second, as the further step that uses that state up takes a second or no time. Where r²SCAN+rVV10 has a by-product leave within that second, its calculated exit is the further step, and gives no range.", "log10_of_the_precursor's_uptake_on_Mo(110)_over_that_on_SiO₂": {"r²SCAN+rVV10": [0.0, 0.4, 1.2], "rev-vdW-DF2": [0.1, 1.0, 1.9], "optB88-vdW": [0.0, 0.0, 0.1], "spread": [0.1, 1.0, 1.8]}, "at_250_C": "By r²SCAN+rVV10, on Mo(110) the precursor binds by 3.3 eV and stays, and is assumed to be taken up at every collision, which is an upper limit, as any barrier on its way in is left out. On SiO₂ the precursor is taken up by reacting (O–H* + SiH₃(NiPr₂) → O–SiH₃* + HNiPr₂), at about 10^4 s⁻¹. Its calculated uptake is within tenfold on the two by r²SCAN+rVV10 and optB88-vdW, but at least tenfold faster on Mo(110) by rev-vdW-DF2. It's over 1 s⁻¹ on both by all 3 methods."}, "run_times": {"about": "Measured hours of all the calculations that this pair draws on, most of which other records share. A card is a GPU.", "programs": ["dft", "dft", "PET-MAD-S 1.6.0", "simple-dftd3 1.7"], "r²SCAN+rVV10": {"core_hours": 336.89}, "rev-vdW-DF2": {"core_hours": 28.18}, "optB88-vdW": {"core_hours": 41.14}, "HSE06-D3(BJ)": {"core_hours": 17.78}, "ωB97M-V": {"core_hours": 60.2, "card_hours": 0.01}, "searches, and other runs": {"core_hours": 120.92, "card_hours": 0.08}}}